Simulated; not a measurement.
{"series": "AlN with 8 B on cation sites and 8 X on cation sites, in a cell of 48 formula units, stress-free", "what_changes": "the element X", "about": "These values are gathered from the members' own records, and the series may have further members that aren't given here. A pair of members is compared in the methods that have both. The methods disagree on it if two put it in opposite orders, each by more than any stated margin, and it's otherwise too close to tell if one is within that margin. Signs are counted likewise. A percentage is null where the mean size is within the margin. Agreement between methods doesn't show that they're right.", "quantities": [{"quantity": "the wurtzite phase's gap, in eV", "methods_and_checks": ["DFT, from structures that the learned potential PET-MAD proposed. Each semilocal functional has its own relaxations, and any other method is a single point on those of r²SCAN+rVV10. The gap counts a defect's level. The nearest checks against measurements follow. The HSE06 gap, against AlScN, AlBN, AlYN and ZnMgO films: 12% off on 13 values (mark 10%); the changes are 39% off; 7 of 8 go the right way. This missed our marks."], "members": [{"member": "Y", "r²SCAN+rVV10": 2.74, "r²SCAN": 2.72, "PBEsol": 2.28, "LDA": 2.33, "HSE06": 3.48}, {"member": "La", "note": "No value, as the wurtzite phase stayed polar, but distorted past our own limit of 0.40 Å rms."}, {"member": "Lu", "r²SCAN+rVV10": 3.24, "r²SCAN": 3.25, "PBEsol": 2.73, "LDA": 2.84, "HSE06": 3.98}, {"member": "Gd", "r²SCAN+rVV10": 2.64, "r²SCAN": 2.62, "PBEsol": 2.2, "LDA": 2.25, "HSE06": 3.38}], "agreement": {"margin": 0.03, "all methods": {"on_each_member's_sign": {"agree": 3, "disagree": 0}, "on_each_pair's_order": {"agree": 3, "disagree": 0}}, "r²SCAN against r²SCAN+rVV10": {"on_each_member's_sign": {"agree": 3, "disagree": 0}, "on_each_pair's_order": {"agree": 3, "disagree": 0}, "mean_difference": -0.01, "mean_absolute_difference_as_percent_of_the_mean_size": 0.6, "mean_absolute_difference_in_changes_between_members_as_percent_of_their_mean_size": 5.0}, "PBEsol against r²SCAN+rVV10": {"on_each_member's_sign": {"agree": 3, "disagree": 0}, "on_each_pair's_order": {"agree": 3, "disagree": 0}, "mean_difference": -0.47, "mean_absolute_difference_as_percent_of_the_mean_size": 16.4, "mean_absolute_difference_in_changes_between_members_as_percent_of_their_mean_size": 11.7}, "LDA against r²SCAN+rVV10": {"on_each_member's_sign": {"agree": 3, "disagree": 0}, "on_each_pair's_order": {"agree": 3, "disagree": 0}, "mean_difference": -0.4, "mean_absolute_difference_as_percent_of_the_mean_size": 13.9, "mean_absolute_difference_in_changes_between_members_as_percent_of_their_mean_size": 3.3}, "HSE06 against r²SCAN+rVV10": {"on_each_member's_sign": {"agree": 3, "disagree": 0}, "on_each_pair's_order": {"agree": 3, "disagree": 0}, "mean_difference": 0.74, "mean_absolute_difference_as_percent_of_the_mean_size": 25.8, "mean_absolute_difference_in_changes_between_members_as_percent_of_their_mean_size": 0.0}}}]}